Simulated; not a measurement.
{"formula": "Cs4AuI3", "space_group": "Cmmm", "property": "relaxed structure and formation energy", "method": {"name": "r²SCAN+rVV10", "program": "our DFT code"}, "notes": ["A learned potential took the relaxation's first steps, and DFT finished it. No distortion of lower symmetry was looked for, except any that an order of spins or orbitals brings, so the crystal may be unstable against one.", "The values with spin–orbit coupling rest on a further run, with no atom moved. All the others leave it out. In our tests on six compounds, our DFT code and VASP differed by 0.01 eV per atom on average in the coupling's effect on the formation energy.", "The hull is built from a list of measured and predicted phases of these elements, in the same method. Most of those were relaxed by a learned potential and then loosely by DFT, which in a few left the potential's cell as it was.", "In our tests the cohesive energies of 22 transition metals missed by 0.4 eV per atom on average, and a compound carries its elements' errors in proportion.", "A label such as Cs1 counts that element's sites, in the structure's order.", "The formation energy is relative to bcc Cs, fcc Au and solid I₂.", "Our list of phases has no other structure of this formula, so none was compared.", "In our tests on compounds of Rh, Ir, Pd, Pt or Au with oxygen or a halogen, the gap in r²SCAN+rVV10 was typically 30 to 50% narrower than HSE06's, which may itself be too wide."], "values": {"formation_energy_eV_per_atom": -1.366, "energy_above_hull_meV_per_atom": 66, "cohesive_energy_eV_per_atom": 2.78, "band_gap_eV": 3.7, "gap_is_direct": false, "least_direct_gap_eV": 3.74, "density_g_per_cm3": 4.27, "volume_Å3_per_atom": 53.92, "magnetic_order": "none", "formation_energy_with_spin_orbit_eV_per_atom": -1.34, "band_gap_with_spin_orbit_eV": 3.62, "least_direct_gap_with_spin_orbit_eV": 3.63, "dimensions_of_bonding": 3, "is_polar": false, "nearest_neighbours_Å": {"Cs–Au": 3.68, "Cs–I": 3.78}, "neighbours": {"Cs1": "2 Au at 3.69 Å and 4 I (2 at 3.78 and 2 at 3.87 Å)", "Cs2": "1 Au at 3.68 Å and 5 I (4 at 3.78 and 1 at 3.87 Å)", "Au": "6 Cs (2 at 3.68 and 4 at 3.69 Å) [octahedron]", "I1": "6 Cs at 3.87 Å", "I2": "6 Cs at 3.78 Å"}, "lowest_mixture_of_other_formulas": [{"formula": "CsI", "space_group": "Pm-3m", "share_of_atoms": 0.75, "formation_energy_eV_per_atom": -1.802, "structure_is_from": "the Materials Project"}, {"formula": "CsAu", "space_group": "Cmcm", "share_of_atoms": 0.25, "formation_energy_eV_per_atom": -0.321, "structure_is_from": "Alexandria"}], "energy_above_that_mixture_meV_per_atom": 66}, "structure": {"cell": {"a": 10.69, "b": 15.109, "c": 5.342}, "sites": [["Cs", "4g", 0.2615, 0, 0], ["Cs", "4j", 0, 0.2564, 0.5], ["Au", "2c", 0.5, 0, 0.5], ["I", "2d", 0, 0, 0.5], ["I", "4e", 0.25, 0.25, 0]], "relaxed_in": "r²SCAN+rVV10", "before_relaxation": {"source": "a calculated one from the Alexandria database", "space_group": "Cmmm", "cell": {"a": 10.986, "b": 15.501, "c": 5.476}, "sites": [["Cs", "4g", 0.2575, 0, 0], ["Cs", "4j", 0, 0.2544, 0.5], ["Au", "2c", 0.5, 0, 0.5], ["I", "2d", 0, 0, 0.5], ["I", "4e", 0.25, 0.25, 0]]}}, "notes_on_the_results": {"notes": ["The CsAu in the mixture lies 4 meV per atom below a measured form, which is in space group Pm-3m (COD 1517937).", "The relaxed crystal is itself among the listed phases, one from Alexandria.", "No moments survive from a start with parallel spins.", "The band gap is indirect, from the zone-boundary point k = (0.5, 0.5, 0.5) to the zone-boundary point k = (0, 0, 0.5). The least direct gap lies at a point near k = (0.25, 0.06, 0.5). Here k is in the reciprocal axes of the conventional cell."], "on_the_method": {"known_error": "On compounds with a large volume per atom in our tests, it missed measured formation enthalpies by 0.06 eV per atom and volumes by 1.7% on average. Its competing phases and elements may have used any of our builds. Put on one zero, their energies agreed within 0.13 meV per atom in nine of ten, but about one magnetic run in fifty ended in another state."}}, "run_times": {"relaxation_and_ground_state": ["The learned potential PET-MAD, first guess at the structure, which DFT may not use (8 atoms): 12 s on 4 vCPUs (AMD EPYC).", "Our DFT code, r²SCAN+rVV10 single point, 2 runs (8 atoms): 12 s (16 k-points) and 23 s (24 k-points, spin-polarised) on 4 vCPUs (Intel Xeon).", "Our DFT code, r²SCAN+rVV10 relaxation (8 atoms, 24 k-points, 5 steps): 24 s on 4 vCPUs (Intel Xeon).", "Our DFT code, r²SCAN+rVV10 relaxation (8 atoms, 96 k-points, 2 steps): 6 s on 16 vCPUs (AMD EPYC).", "Our DFT code, r²SCAN+rVV10 single point with band energies, 2 runs (8 atoms, 24 k-points): 8 s (bands at 69 k-points) and 9 s (bands at 49 k-points) on 16 vCPUs.", "Our DFT code, r²SCAN+rVV10 single point with band energies (8 atoms, 24 k-points, bands at 20 k-points): 11 s on 4 vCPUs (AMD EPYC).", "Our DFT code, r²SCAN+rVV10+SOC single point with band energies (8 atoms, 16 k-points, bands at 12 k-points): 8 s on 16 vCPUs (AMD EPYC).", "Together these used 14 vCPU-minutes."]}}